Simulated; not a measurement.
{"formula": "Cs3AlBi2", "space_group": "Ibam", "property": "electric field gradients and quadrupole couplings", "method": {"name": "r²SCAN+rVV10", "program": "dft", "known_error": "In our tests on 74 crystals, 83 quadrupole couplings of various elements lay typically 10% from the measured ones, and within 25% four times in five, though small ones can be far off."}, "notes": ["The gradients are for atoms at rest. Vzz is the tensor's principal value of largest size. A coupling is the size of eQVzz/h, for the isotope's tabulated quadrupole moment Q (Stone, IAEA, INDC(NDS)-0833, 2021, and for Bi arXiv:2503.19488). A site's number counts its element's sites in the structure's order. The gradients are calculated with harder PAW data than usual, which can change the gradients at elements other than Bi by about a tenth.", "Spin–orbit coupling is left out, which can move the gradients at and beside Bi. In our tests it moved some heavy elements' by next to nothing, and Bi's in Bi₂Se₃ by over half.", "The remaining notes are on the crystal's structure and ground state.", "The ground state's two gaps alone don't show whether spin–orbit coupling has inverted the bands.", "Without spin–orbit coupling, the gap in r²SCAN+rVV10 of a compound of Pb, Bi or Po can be far wider than the real one, as it is in PbTe and Bi₂Te₃.", "With spin–orbit coupling a gap in r²SCAN+rVV10 is usually too narrow, unless the bands are inverted, so it needn't be nearer the real one than the gap without."], "caution": "Some of these results are doubtful; see the notes after them.", "structure": {"cell": {"a": 9.033, "b": 16.257, "c": 7.524}, "sites": [["Cs", "4a", 0, 0, 0.25], ["Cs", "8j", 0.2197, 0.3293, 0], ["Al", "4b", 0.5, 0, 0.25], ["Bi", "8j", 0.1706, 0.5911, 0]], "relaxed_in": "r²SCAN+rVV10", "starting_structure": "a guess, made by putting other elements into a structure that a learned potential had relaxed, and scaling its cell"}, "values": {"sites": {"Cs1": {"Vzz_1e21_V_per_m2": -14.6, "asymmetry": 0.12, "isotope": "133Cs", "quadrupole_coupling_size_MHz": 1.21, "highest_NQR_line_MHz": 0.259}, "Cs2": {"Vzz_1e21_V_per_m2": -9.55, "asymmetry": 0.76, "isotope": "133Cs", "quadrupole_coupling_size_MHz": 0.792, "highest_NQR_line_MHz": 0.159}, "Al": {"Vzz_1e21_V_per_m2": -0.09, "asymmetry": 0.95, "isotope": "27Al", "quadrupole_coupling_size_MHz": 0.318, "highest_NQR_line_MHz": 0.085}, "Bi": {"Vzz_1e21_V_per_m2": -44.9, "asymmetry": 0.22, "Vzz_axis": "at 88° to its shortest bond (to Al)", "isotope": "209Bi", "quadrupole_coupling_size_MHz": 458, "highest_NQR_line_MHz": 76.0}}}, "ground_state": {"method": "r²SCAN+rVV10", "program": "dft", "energy_above_hull_meV_per_atom": 16, "magnetic_order": "none"}, "notes_on_the_results": {"notes": ["By Löwdin's projections, Bi's p orbital along the axis of Vzz holds 1.39 electrons, and the two across it 1.17 each on average. These counts move charge from anions to cations, so they compare only between sites with like neighbours, and to about 0.03 electron. In our tests such counts followed large changes of a gradient, but not always those of about 10%.", "Where the asymmetry is near 1, Vzz's sign and axis say little."]}, "run_times": {"this_property": ["r²SCAN+rVV10 single point with electric field gradients (12 atoms, 75 k-points, 800 eV cutoff): 2.6 min on 4 vCPUs (Intel Xeon).", "r²SCAN+rVV10 single point (12 atoms, 75 k-points): 95 s on 4 vCPUs (Intel Xeon).", "Together these used 17 vCPU-minutes."]}}